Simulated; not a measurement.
{"formula": "TlPbPmBr6", "space_group": "P-31c", "property": "effective masses", "method": {"name": "r²SCAN+rVV10 without spin–orbit coupling or phonons, as the bare bands' conductivity masses, averaged over each edge's carriers at 300 K", "program": "Our DFT code and BoltzTraP2 26.3.1", "known_error": "Without spin–orbit coupling, masses in compounds of Tl, Pb, Bi, Po or At can be far off, and in our tests on two lead chalcogenides were about four times the measured ones or more."}, "notes": ["A carrier's mass is the harmonic mean over directions.", "The distance to the next band is the least at one k-point, among the states within 0.1 eV of the edge.", "Spin–orbit coupling on its heavy atoms can change the masses markedly.", "Real 4f levels, which are left out, can lie within the gap, and then take the place of a band edge.", "The remaining notes are on the crystal's structure and ground state.", "Pm is calculated as trivalent, with its 4f electrons held in the core, so their moment and levels are left out. Its PAW file is pslibrary's, regenerated with an added f projector that was set by agreement with VASP.", "The gap in r²SCAN+rVV10 is usually too narrow, but the 4f levels that are left out, above all Pr's and Tb's, can really lie inside a wide gap, and make the real one narrower still.", "With spin–orbit coupling a gap in r²SCAN+rVV10 is usually too narrow, so it needn't be nearer the real one than the gap without.", "The ground state's values with spin–orbit coupling are our DFT code's without it, plus the changes that VASP finds in r²SCAN, since our DFT code can't add it with our PAW files that hold 4f electrons in the core."], "caution": "The crystal's structure or ground state is in some doubt; see the notes after the results.", "structure": {"cell": {"a": 7.633, "c": 13.477}, "sites": [["Tl", "2b", 0, 0, 0], ["Pb", "2c", "1/3", "2/3", 0.25], ["Pm", "2d", "2/3", "1/3", 0.25], ["Br", "12i", 0.0142, 0.3729, 0.6265]], "relaxed_in": "r²SCAN+rVV10", "starting_structure": "a calculated one from the Alexandria database"}, "values": {"electron_mass_mₑ": 2.6, "electron_masses_by_direction_mₑ": {"in the ab plane": 3.6, "along c": 1.6}, "electron_density_of_states_mass_mₑ": 5.3, "effective_density_of_conduction_states_at_300_K_per_cm3": 3e+20, "conduction_bottom_at": "M", "distance_to_the_next_conduction_band_eV": 0.0, "hole_mass_mₑ": 1.0, "hole_masses_by_direction_mₑ": {"in the ab plane": 0.9, "along c": 1.4}, "hole_density_of_states_mass_mₑ": 0.98, "effective_density_of_valence_states_at_300_K_per_cm3": 2.4e+19, "valence_top_at": "Γ", "distance_to_the_next_valence_band_eV": 0.15}, "ground_state": {"method": "r²SCAN+rVV10", "program": "our DFT code", "energy_above_hull_meV_per_atom": 62, "magnetic_order_without_4f_moments": "none"}, "notes_on_the_results": {"notes": ["The remaining notes are on the crystal's structure and ground state.", "The ground state's band edges weren't searched for again with spin–orbit coupling, so its gap with that may be too wide."]}, "run_times": {"this_property": ["Our DFT code, r²SCAN+rVV10 single point with band energies, 6 runs (18 atoms, 18 k-points): from 4 s (bands at 12 k-points) to 66 s (bands at 320 k-points) on 16 vCPUs, summing to 2.6 min.", "BoltzTraP2, band interpolation and Boltzmann transport (18 atoms, 12 bands, 464 irreducible k-points): 9 s on 4 vCPUs (AMD EPYC).", "Together these used 43 vCPU-minutes."]}}